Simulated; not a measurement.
{"material": "amorphous In₂O₃", "defect": "H in place of O", "method": "These results are calculated by density functional theory, in the hybrid HSE06 unless a key names another functional. The film is modelled by 6 periodic cells, with no surface, which were chosen from 8 for a low energy and a wide gap. First the learned potential PET-MAD-S 1.6 quenched them from the melt at about 60 K/ps, with springs to keep hot anions from pairing. r²SCAN then aged each by keeping whichever of over 100 local disturbances lowered it, and r²SCAN+rVV10 relaxed it to zero stress. Plain r²SCAN then relaxed its atoms once more. Each site is a random O atom of a cell. The film only relaxes about the defect, and isn't melted or annealed with it, so an impurity that was there during growth may be bonded otherwise. Our plane-wave PAW DFT code relaxed each charge at fixed volume and spin, first in r²SCAN (500 eV) from distorted starts and from the neighbouring charges' structures, and then in HSE06 (450 eV) from the best of those, at the k-point (¼, ¼, ¼), with Γ too for the band edges. Spin–orbit coupling and zero-point motion are left out. Charged cells have Kumagai and Oba's correction, and vertical levels that of Gake et al., both in our own code, with the film's dielectric constants from perturbation theory in r²SCAN, at Γ in one to three of its cells.", "known_error": "In our tests, mostly on vacancies, H and main-group guests in oxides and nitrides, a site's thermodynamic level in HSE06 moved by 0.05 eV in VASP at the same structures (root mean square), by 0.2 in a cell four times as large, and by 0.2 with 60% more starts, which moved a mean of six sites by 0.1. Most hardly moved, and a few by 1 eV or more. Those starts moved HSE06's vertical levels by 0.4 eV, and formation energies in both HSE06 and r²SCAN by 0.2, apart from two sites in Si₃N₄. Where we compared them, HSE06's gaps of such cells lay from about 1.5 eV under measured ones (SiO₂ and AlN) to about 1 over (Nb₂O₅), so whether a level near an edge is in a real film's gap isn't settled.", "check_against_measurements": "In HSE06, eleven vertical levels in amorphous oxides were 0.9 eV from measured absorption, photoemission and detrapping energies (root mean square), which misses our bar of 0.6, though an absorption also has the attraction that these leave out. The error in a change was 1.2 eV, against 2.1 for predicting none. HSE06's thermodynamic levels in two silicate glasses failed against redox potentials in melts: under 80% of pairs were in order, and changes were worse than predicting none. A melt compensates each charge and these cells don't, and the errors follow the defect's charge, by about 1 eV for each unit.", "definitions": "A level is the Fermi level at which two relaxed charges are equal in energy, whatever barrier lies between them. A vertical level keeps the atoms of its first charge, and has no attraction between electron and hole. Each method's edges are its own highest filled and lowest empty levels of the same cell with nothing added. They can be tail states, and they and the film's own traps can lie on the miscoordinated atoms that a fast quench leaves. U is the level at which a charge gains an electron less that at which it loses one. It is given only at sites where every carrier is on or beside the defect, so its mean needn't be the difference of the mean levels. A carrier counts as spread if under about half of it lies in a sphere of 15 atoms' volume. So small a cell can't hold a shallow, hydrogen-like state. A state with no unpaired electron is spin-restricted. Each method has its own state of each charge, which is the lowest that it found, except that one with a spread carrier has to be 0.7 eV lower to count, and one with a carrier trapped elsewhere 0.5 eV. Charges that weren't tried can be lower, as the film itself can trap further carriers. A bond is any contact within 0.45 Å of the covalent radii's sum that no third atom bridges at over 80°. Formation energies have the Fermi level at the method's own valence edge, and exchange atoms with H₂ molecules and O₂ molecules. They leave out what the glass itself gained, where undoing the defect shows a gain. An atom's spin or share is that in its Voronoi cell.", "charges_tried": ["+1", "0", "−1"], "site": "3 of 6", "place_angstrom": [7.86, 4.43, 8.14], "bonds_of_the_O_that_was_there_in_r2scan": "In at 2.15, In at 2.15, In at 2.26, In at 2.40 Å", "the_host_cells_atoms_by_number_of_bonds_in_r2scan": {"In": {"5": 12, "6": 27, "7": 3}, "O": {"3": 9, "4": 54}}, "structure_before_relaxing_made_from_the_r2scan_host": {"lattice_angstrom": [[11.157, -0.24, 0.018], [-0.244, 11.034, -0.193], [0.017, -0.194, 11.084]], "positions_angstrom": {"In1": [0.47, 8.95, 3.51], "In2": [3.55, 8.64, 10.26], "In3": [1.09, 5.48, 7.4], "In4": [9.21, 4.5, 9.95], "In5": [7.95, 6.46, 6.85], "In6": [1.01, 10.67, 9.83], "In7": [0.74, 6.39, 1.38], "In8": [0.86, 4.03, 4.41], "In9": [8.56, 1.21, 9.35], "In10": [11.67, 1.39, 7.48], "In11": [6.11, 6.5, 10.21], "In12": [6.25, 3.25, 8.93], "In13": [3.61, 3.58, 2.26], "In14": [5.99, 6.28, 3.59], "In15": [4.14, 3.35, 5.49], "In16": [9.55, 10.64, 0.84], "In17": [5.46, 0.88, 3.47], "In18": [9.49, 3.65, 6.98], "In19": [9.84, 6.18, 4.03], "In20": [6.58, 3.97, 1.04], "In21": [2.51, 0.36, 5.22], "In22": [7.52, 0.49, 6.23], "In23": [6.46, 9.7, 0.56], "In24": [8.75, 7.3, 1.02], "In25": [5.17, 8.95, 5.55], "In26": [7.95, 8.87, 3.91], "In27": [1.12, 2.9, 10.88], "In28": [4.37, 0.89, 0.36], "In29": [7.74, 9.24, 8.67], "In30": [1.61, 0.7, 2.09], "In31": [5.0, 0.0, 8.32], "In32": [10.63, 7.41, 9.22], "In33": [3.22, 5.49, 10.63], "In34": [4.6, 6.03, 7.37], "In35": [2.7, 6.57, 4.72], "In36": [7.37, 3.56, 4.64], "In37": [2.17, 9.01, 7.15], "In38": [3.51, 8.71, 2.14], "In39": [9.76, 3.06, 2.04], "In40": [10.11, 0.87, 4.12], "In41": [3.2, 2.87, 8.47], "In42": [10.21, 9.56, 6.38], "O43": [4.48, 7.74, 3.77], "O44": [10.48, 7.41, 2.28], "O45": [2.34, 7.29, 11.41], "O46": [11.59, 2.15, 3.17], "O47": [0.45, 10.48, 7.79], "O48": [2.77, 2.06, 6.6], "O49": [2.87, 4.49, 3.97], "O50": [7.67, 5.64, 0.16], "O51": [9.03, -0.25, 7.83], "O52": [0.63, 6.06, 5.23], "O53": [3.76, 10.48, 6.22], "O54": [8.0, 10.67, 10.46], "O55": [8.98, 1.17, 2.35], "O56": [1.64, 1.67, 9.26], "O57": [5.71, 4.85, 5.12], "O58": [0.26, 1.12, 0.41], "O59": [8.79, 10.46, 4.99], "O60": [6.82, 1.4, 8.03], "O61": [1.27, 7.44, 8.21], "O62": [9.19, 7.98, 7.71], "O63": [9.8, 8.12, 4.79], "O64": [3.57, 1.82, 3.9], "O65": [5.04, 8.04, 0.63], "O66": [2.92, 9.96, 8.8], "O67": [5.2, 10.19, 10.09], "O68": [8.83, 2.22, 5.49], "O69": [5.4, 2.26, 1.7], "O70": [1.91, 7.46, 2.98], "O71": [3.68, 7.68, 6.34], "O72": [5.12, 5.07, 2.12], "O73": [2.73, 2.16, 1.0], "O74": [2.94, 5.16, 6.44], "O75": [2.05, 4.72, 1.01], "O76": [7.92, 3.87, 2.69], "O77": [4.59, 1.72, 9.54], "O78": [6.85, 7.59, 5.31], "O79": [4.83, 3.87, 7.57], "O80": [2.47, 10.46, 0.33], "O81": [7.9, 6.83, 2.96], "O82": [4.1, 6.83, 9.28], "O83": [-0.35, 10.62, 2.59], "O84": [10.3, 5.34, 8.24], "O85": [6.23, 9.78, 7.26], "O86": [6.24, 10.34, 4.36], "O87": [10.07, 2.36, 8.57], "O88": [10.81, 4.73, 2.88], "O89": [7.68, 2.82, 10.48], "O90": [2.0, 4.4, 9.26], "O91": [10.4, 3.61, 0.18], "O92": [8.73, 5.08, 5.48], "O93": [10.6, 9.11, 10.46], "O94": [0.36, 3.59, 6.43], "O95": [6.38, 6.82, 8.09], "O96": [7.57, 8.02, 10.38], "O97": [6.04, 2.02, 5.14], "O98": [8.12, 9.28, 1.8], "O99": [5.14, -0.52, 1.96], "O100": [1.11, 9.32, 5.44], "O101": [5.18, 4.52, 10.42], "O102": [0.42, 0.77, 5.58], "O103": [10.32, 6.18, 10.9], "O104": [2.32, 10.29, 3.16], "H105": [7.86, 4.43, 8.14]}}, "gap_in_hse06_ev": 2.2, "gap_in_r2scan_ev": 1.2, "levels": [{"charges": "+1/0", "above_valence_edge_in_hse06_ev": null, "below_conduction_edge_in_hse06_ev": null, "notes_on_hse06": ["Here there is no value, as a carrier is spread over the cell at charge 0."]}, {"charges": "0/−1", "above_valence_edge_in_hse06_ev": null, "below_conduction_edge_in_hse06_ev": null, "notes_on_hse06": ["Here there is no value, as a carrier is spread over the cell at charge 0 and −1."]}], "gained_by_the_glass_itself_in_hse06_ev": 0.13, "gained_by_the_glass_itself_in_r2scan_ev": 0.05, "states_in_hse06": [{"charge": "+1", "unpaired_electrons": 0, "lowest_of_the_charges_tried_at_fermi_levels": "throughout the gap", "formation_energy_in_hse06_ev": -0.18, "formation_energy_in_r2scan_ev": 0.83, "correction_included_in_hse06_ev": 0.05, "bonds_of_the_added_H": "In at 1.88, In at 2.01 Å", "unpaired_electrons_tried_in_either_method": [0], "starts": {"HSE06": 1, "r²SCAN": 7}, "largest_force_ev_per_angstrom": 0.034, "relaxed_positions_of_atoms_that_moved_over_0.15_angstrom": {"In1": [0.59, 9.02, 3.46], "In4": [9.29, 4.49, 10.11], "In5": [8.04, 6.75, 6.62], "In11": [6.19, 6.39, 10.09], "In17": [5.58, 1.01, 3.47], "In21": [2.63, 0.57, 5.21], "In38": [3.6, 8.91, 2.27], "O44": [10.46, 7.43, 2.46], "O45": [2.09, 7.17, 11.07], "O60": [6.75, 1.24, 8.02], "O61": [1.13, 7.39, 8.13], "O62": [9.17, 8.01, 7.93], "O63": [9.33, 7.82, 5.22], "O64": [3.7, 1.95, 3.91], "O65": [4.86, 8.11, 0.75], "O70": [1.98, 7.54, 2.86], "O78": [6.63, 7.61, 5.3], "O82": [4.26, 6.85, 9.26], "O84": [10.11, 5.23, 8.34], "O85": [6.04, 9.47, 7.5], "O89": [7.72, 2.91, 10.33], "O95": [6.62, 6.19, 8.0], "O99": [5.22, -0.43, 2.07], "O100": [0.81, 9.01, 5.47], "H105": [7.74, 3.76, 7.77]}}, {"charge": "0", "unpaired_electrons": 1, "carriers": "some spread over the cell", "bonds_of_the_added_H": "In at 1.87, In at 2.01 Å", "atoms_with_most_spin": [{"atom": "In38", "spin": 0.02, "from_the_added_atom_angstrom": 8.5, "bonds": "O at 2.09, O at 2.14, O at 2.19, O at 2.21, O at 2.21 Å"}], "unpaired_electrons_tried_in_either_method": [1], "starts": {"HSE06": 3, "r²SCAN": 13}, "largest_force_ev_per_angstrom": 0.028, "relaxed_positions_of_atoms_that_moved_over_0.15_angstrom": {"In1": [0.6, 9.02, 3.46], "In4": [9.29, 4.49, 10.11], "In5": [8.05, 6.75, 6.62], "In11": [6.18, 6.4, 10.1], "In17": [5.59, 1.0, 3.47], "In21": [2.63, 0.56, 5.2], "In38": [3.61, 8.9, 2.26], "O44": [10.47, 7.43, 2.46], "O45": [2.1, 7.17, 11.07], "O60": [6.75, 1.24, 8.03], "O61": [1.13, 7.39, 8.12], "O62": [9.17, 8.02, 7.93], "O63": [9.33, 7.82, 5.22], "O64": [3.7, 1.94, 3.91], "O65": [4.88, 8.09, 0.73], "O70": [1.99, 7.53, 2.86], "O78": [6.64, 7.61, 5.3], "O82": [4.26, 6.85, 9.25], "O84": [10.1, 5.23, 8.33], "O85": [6.05, 9.48, 7.49], "O89": [7.72, 2.91, 10.32], "O95": [6.62, 6.18, 8.02], "O100": [0.82, 9.01, 5.47], "H105": [7.74, 3.74, 7.75]}}, {"charge": "−1", "unpaired_electrons": 0, "carriers": "some spread over the cell", "bonds_of_the_added_H": "In at 1.88, In at 2.00 Å", "unpaired_electrons_tried_in_either_method": [0, 2], "starts": {"HSE06": 1, "r²SCAN": 19}, "largest_force_ev_per_angstrom": 0.035, "relaxed_positions_of_atoms_that_moved_over_0.15_angstrom": {"In1": [0.6, 9.01, 3.46], "In4": [9.29, 4.5, 10.11], "In5": [8.05, 6.75, 6.63], "In17": [5.59, 1.0, 3.46], "In21": [2.62, 0.56, 5.2], "In38": [3.61, 8.89, 2.24], "O44": [10.47, 7.43, 2.45], "O45": [2.11, 7.17, 11.07], "O60": [6.75, 1.25, 8.03], "O61": [1.13, 7.39, 8.12], "O62": [9.18, 8.03, 7.93], "O63": [9.33, 7.82, 5.22], "O64": [3.69, 1.94, 3.9], "O65": [4.9, 8.07, 0.71], "O70": [1.99, 7.52, 2.86], "O78": [6.64, 7.61, 5.31], "O82": [4.25, 6.85, 9.24], "O84": [10.08, 5.24, 8.32], "O85": [6.06, 9.49, 7.47], "O89": [7.72, 2.92, 10.32], "O95": [6.63, 6.18, 8.03], "O100": [0.82, 9.01, 5.47], "H105": [7.72, 3.72, 7.72]}}]}